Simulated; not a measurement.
{"formula": "Ba5CaTe6", "space_group": "C2/m", "property": "lattice thermal conductivity", "of": {"temperature_K": 600}, "method": {"name": "the phonons' Boltzmann equation with three-phonon, four-phonon and isotope scattering, and wave-like tunnelling between branches, on forces from r²SCAN+rVV10", "program": "The DFT code, phono3py 4.13 and FourPhonon 1.3, with our own scripts for the force constants", "known_error": "In our test of r²SCAN near 300 K on 44 crystals that are bonded in three dimensions, it lay typically 13% above single crystals' measured values and 50% above polycrystals', and one in ten was off by a factor of 2."}, "notes": ["Ba and Ca are ordered here on sites with like surroundings, over which a real sample may mix them at random. The conductivity is the ordered model's. Scattering by disorder is left out, so the disordered alloy's may be several times lower, above all where it mixes unlike masses.", "The conductivity is a mean over directions, for the perfect lattice as it is at 0 K, whether or not that survives to this temperature.", "The force constants were fitted to the forces in 118 randomly displaced supercells, with Born charges found by perturbation theory with r²SCAN.", "The strongest bonds set the cubic forces' share, which says little of a loosely held atom.", "The carriers' medians are weighted by the heat that each mode carries, and that of the free path needn't be the product of the other two. These medians follow whichever modes still carry the heat, so more scattering can raise them.", "Branches are counted from the lowest at each wavevector.", "The phonons' mesh has 810 wavevectors, and a listed mode's share of the heat is that of all its equivalent wavevectors together. The modes nearest Γ also stand for the longer waves that the mesh misses, so their shares, and those of the lowest frequencies, depend on the mesh. The four-phonon rates are sampled at random, so the lifetime and share of a mode that is scattered mostly that way can be far off.", "Tunnelling between branches is in the conductivity, and is left out of the shares of the heat and of the medians.", "An element's sites are numbered in the order in which the structure lists them.", "Wavevectors q are in the reciprocal axes of the conventional cell. After ≡ comes the shortest equivalent one.", "The values leave out spin–orbit coupling.", "The remaining notes are on the crystal's structure and ground state.", "The gap in r²SCAN+rVV10 is typically 20 to 30% too narrow, by our tests.", "With spin–orbit coupling a gap in r²SCAN+rVV10 is usually too narrow, so it needn't be nearer the real one than the gap without."], "values": {"conductivity_W_per_m_K": 1.7, "conductivity_by_axis_W_per_m_K": {"a": 1.8, "b": 1.7, "c": 1.8}, "principal_conductivities_W_per_m_K": [1.6, 1.7, 1.9], "isotopically_pure_conductivity_W_per_m_K": 1.7, "conductivity_in_100_nm_grains_W_per_m_K": 1.4, "conductivity_by_axis_within_one_100_nm_grain_W_per_m_K": {"a": 1.4, "b": 1.3, "c": 1.4}, "frequency_below_which_heat_is_carried_in_100_nm_grains_cm-1": {"50%": 43, "90%": 77}, "percent_of_heat_by_the_lowest_three_branches_in_100_nm_grains": 56, "lattice_thermal_diffusivity_mm2_per_s": 1.7, "isochoric_heat_capacity_MJ_per_m3_K": 1.0, "heat_carriers": {"median_free_path_nm": 15, "median_speed_km_per_s": 1.6, "median_lifetime_ps": 7.9, "percent_of_heat_capacity_that_carries_half_the_heat": 2.8}, "frequency_below_which_heat_is_carried_cm-1": {"50%": 36, "90%": 71}, "percent_of_heat_by_frequency_cm-1": {"0 to 10": 6, "10 to 20": 17, "20 to 30": 16, "30 to 40": 17, "40 to 50": 14, "50 to 60": 11, "60 to 70": 8, "70 to 80": 4, "80 to 90": 3, "over 90": 4}, "percent_of_heat_by_branch": {"1": 32, "2": 18, "3": 15, "4": 4, "5": 4, "6": 4, "7 to 36": 23}, "modes_that_carry_the_most_heat": [{"branch": 1, "at": "q = (0, 1/5, 0)", "equivalent_wavevectors": 2, "frequency_cm-1": 7, "speed_km_per_s": 1.6, "lifetime_ps": 430, "percent_of_heat": 2.8}, {"branch": 1, "at": "q = (1/9, 0, −1/9)", "equivalent_wavevectors": 2, "frequency_cm-1": 8, "speed_km_per_s": 1.5, "lifetime_ps": 300, "percent_of_heat": 1.8}, {"branch": 2, "at": "q = (1/9, 0, −1/9)", "equivalent_wavevectors": 2, "frequency_cm-1": 8, "speed_km_per_s": 1.5, "lifetime_ps": 300, "percent_of_heat": 1.8}, {"branch": 1, "at": "q = (0, 1/5, 1/9)", "equivalent_wavevectors": 4, "frequency_cm-1": 10, "speed_km_per_s": 1.7, "lifetime_ps": 140, "percent_of_heat": 1.7}, {"branch": 1, "at": "q = (1/9, 1/5, 0)", "equivalent_wavevectors": 4, "frequency_cm-1": 10, "speed_km_per_s": 1.7, "lifetime_ps": 140, "percent_of_heat": 1.7}, {"branch": 3, "at": "q = (0, 0, 1/9)", "equivalent_wavevectors": 2, "frequency_cm-1": 15, "speed_km_per_s": 3.1, "lifetime_ps": 61, "percent_of_heat": 1.5}, {"branch": 3, "at": "q = (1/9, 0, 0)", "equivalent_wavevectors": 2, "frequency_cm-1": 15, "speed_km_per_s": 3.1, "lifetime_ps": 60, "percent_of_heat": 1.5}, {"branch": 1, "at": "q = (1/9, 1/5, 1/9)", "equivalent_wavevectors": 4, "frequency_cm-1": 14, "speed_km_per_s": 1.5, "lifetime_ps": 130, "percent_of_heat": 1.1}], "heat_capacity_weighted_anharmonic_linewidth_percent_of_frequency": 3.8, "that_linewidth_without_four_phonon_scattering_percent": 2.1, "cubic_forces_at_classical_thermal_displacements_percent_of_harmonic": 29, "four_phonon_percent_of_heat_carrying_phonons_scattering": 17, "tunnelling_percent_of_conductivity": 16}, "structure": {"cell": {"a": 8.469, "b": 14.666, "c": 8.464, "beta": 109.54}, "sites": [["Ba", "2a", 0, 0, 0], ["Ba", "4g", 0, 0.3306, 0], ["Ba", "4h", 0, 0.1658, 0.5], ["Ca", "2d", 0, 0.5, 0.5], ["Te", "4i", 0.2625, 0, 0.7427], ["Te", "8j", 0.2396, 0.3404, 0.7407]], "relaxed_in": "r²SCAN+rVV10", "starting_structure": "a calculated one from the Alexandria database"}, "ground_state": {"method": "r²SCAN+rVV10", "program": "dft", "energy_above_hull_meV_per_atom": 24, "magnetic_order": "none"}, "notes_on_the_results": {"notes": ["The direction of the lowest principal value lies 34° from the normal to a and b.", "The conductivity would be 23% higher without four-phonon scattering, and unchanged in the relaxation-time approximation.", "Our own correction for the longest sound waves, which phono3py's mesh samples poorly, gives 7% of the conductivity.", "The grains' walls are taken to scatter every phonon. The conductivity in grains includes 0.27 W/(m K) of tunnelling, which was calculated again with the walls' scattering added to the modes' widths. The values by axis within one grain include tunnelling.", "Tunnelling isn't calculated again for the mean values without four-phonon scattering and with one isotope of each element, but is held at 0.27 W/(m K).", "By the fitted force constants, the lowest optical mode at Γ is 57 cm⁻¹, with 50% of its kinetic energy on Ba (29% on Ba2 and 21% on Ba3) and 50% on Te (49% on Te2); and the lowest mode of the waves that double the cell, at the zone-boundary point q = (1, 0, 0) ≡ (0, 1, 0), is 33 cm⁻¹, with 54% of its kinetic energy on Ba (28% on Ba3 and 27% on Ba2) and 46% on Te (46% on Te2). Under 40 cm⁻¹ the fit can be off by tens of cm⁻¹, and can hide a weak instability. A mode can be low because its atoms are heavy, so these shares needn't show which atom is held most loosely.", "A separate calculation of its harmonic spectrum, by frozen waves, found no imaginary mode at its own wavevectors."]}, "run_times": {"this_property": ["Drawing of randomly displaced supercells: 1 s on 4 vCPUs (AMD EPYC).", "r²SCAN+rVV10 single point, 122 runs: from 8 s (36 atoms, 4 k-points) to 51 s (60 atoms, 12 k-points) on 16 vCPUs (AMD EPYC), summing to 34 min.", "r²SCAN DFPT permittivity and Born charges with their ground state (12 atoms, 36 k-points, further k-points of its own for the field's response): 47 s on 16 vCPUs (AMD EPYC).", "phono3py and FourPhonon, phonon Boltzmann transport with three-phonon scattering and randomly sampled four-phonon processes, after a fit of force constants to given forces (12 atoms, 810 three-phonon q-points): 6.7 min on 16 vCPUs (AMD EPYC).", "Together these used 11 vCPU-hours."]}}